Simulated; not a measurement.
{"formula": "LaY6In", "space_group": "P4/mmm", "property": "relaxed structure and formation energy", "method": {"name": "r²SCAN", "program": "dft", "known_error": "On alloys and other crystals with few anions or none in our tests, it missed measured formation enthalpies by 0.05 eV per atom and volumes by 1.5% on average. Its competing phases and elements may have used any of our builds. Put on one zero, their energies agreed within 0.13 meV per atom in nine of ten, but about one magnetic run in fifty ended in another state."}, "notes": ["A learned potential took the relaxation's first steps, and DFT finished it. No distortion of lower symmetry was looked for, except any that an order of spins or orbitals brings, so the crystal may be unstable against one.", "The hull is built from a list of measured and predicted phases of these elements, in the same method. Most of those were relaxed by a learned potential and then loosely by DFT, which in a few left the potential's cell as it was.", "In our tests the cohesive energies of 22 transition metals missed by 0.4 eV per atom on average, and a compound carries its elements' errors in proportion.", "The states at the Fermi level are averaged over about 0.1 eV.", "A label such as Y1 counts that element's sites, in the structure's order.", "The formation energy is relative to double hcp La, hcp Y (ferromagnetic in r²SCAN, unlike the real metal; the moments lower that metal by about 40 meV per Y atom) and tetragonal In.", "Our list of phases has no other structure of this formula, so none was compared.", "r²SCAN can give a metal moments that are too large, or that the real one lacks, and can choose the wrong order."], "caution": "Some of these results are doubtful; see the notes after them.", "structure": {"cell": {"a": 5.048, "c": 9.992}, "sites": [["La", "1a", 0, 0, 0], ["Y", "1c", 0.5, 0.5, 0], ["Y", "1d", 0.5, 0.5, 0.5], ["Y", "4i", 0, 0.5, 0.2602], ["In", "1b", 0, 0, 0.5]], "relaxed_in": "r²SCAN", "before_relaxation": {"source": "a calculated one from the Alexandria database", "space_group": "P4/mmm", "cell": {"a": 4.938, "c": 10.237}, "sites": [["La", "1a", 0, 0, 0], ["Y", "1c", 0.5, 0.5, 0], ["Y", "1d", 0.5, 0.5, 0.5], ["Y", "4i", 0, 0.5, 0.2615], ["In", "1b", 0, 0, 0.5]]}}, "values": {"formation_energy_eV_per_atom": -0.108, "energy_above_hull_meV_per_atom": 81, "cohesive_energy_eV_per_atom": 3.99, "band_gap_eV": 0.0, "states_at_fermi_level_per_eV_per_atom": 0.72, "unenhanced_sommerfeld_coefficient_mJ_per_K2_per_mol_of_atoms": 1.7, "density_g_per_cm3": 5.13, "volume_Å3_per_atom": 31.83, "magnetic_order": "ferrimagnetic", "kind_of_order_is_decided_in_this_method": false, "net_moment_μB_per_formula_unit": 0.79, "dimensions_of_bonding": 3, "is_polar": false, "nearest_neighbours_Å": {"Y–In": 3.48, "Y–Y": 3.48, "La–Y": 3.57}, "neighbours": {"La": "12 Y (4 at 3.57 and 8 at 3.62 Å) [cuboctahedron]", "Y1": "4 La at 3.57 Å and 8 Y at 3.62 Å [cuboctahedron]", "Y2": "8 Y at 3.48 Å and 4 In at 3.57 Å [cuboctahedron]", "Y3": "8 Y (2 at 3.48, 4 at 3.57 and 2 at 3.62 Å), 2 In at 3.48 Å and 2 La at 3.62 Å [cuboctahedron]", "In": "12 Y (8 at 3.48 and 4 at 3.57 Å) [cuboctahedron]"}, "lowest_mixture_of_other_formulas": [{"formula": "Y", "share_of_atoms": 0.583}, {"formula": "Y2In", "space_group": "P6_3/mmc", "share_of_atoms": 0.25, "formation_energy_eV_per_atom": -0.495, "structure_is_from": "the Materials Project"}, {"formula": "La3In", "space_group": "P6_3/mmc", "share_of_atoms": 0.167, "formation_energy_eV_per_atom": -0.392, "structure_is_by_analogy": true}], "energy_above_that_mixture_meV_per_atom": 81}, "notes_on_the_results": {"notes": ["The La₃In in the mixture lies 6 meV per atom below a measured form, which is in space group Pm-3m (COD 1538828).", "The magnetic order is undecided, since the lowest states are too close to rank with confidence.", "In its magnetic order, a distortion shifts atoms by up to 0.04 Å, which is averaged out in the structure that is given."]}, "run_times": {"relaxation_and_ground_state": ["The learned potential PET-MAD, first guess at the structure, which DFT may not use (8 atoms): 14 s on 4 vCPUs (AMD EPYC).", "r²SCAN single point, 15 runs: from 10 s (8 atoms, 128 k-points, light settings) to 85 s (8 atoms, 128 k-points, spin-polarised, light settings) on 4 vCPUs (AMD EPYC), summing to 9.2 min.", "r²SCAN single point, 5 runs (16 atoms, spin-polarised): from 21 s (200 k-points) to 55 s (75 k-points, light settings) on 16 vCPUs, summing to 3.2 min.", "r²SCAN relaxation, 4 runs (spin-polarised): from 16 s (8 atoms, 144 k-points, 4 steps) to 67 s (16 atoms, 72 k-points, 2 steps) on 16 vCPUs (AMD EPYC), summing to 2.8 min.", "r²SCAN single point, 2 runs (16 atoms, 64 k-points, spin-polarised, light settings): 71 s to 1.7 min each on 16 vCPUs.", "r²SCAN single point (8 atoms, 128 k-points, spin-polarised, light settings): 50 s on 4 vCPUs (AMD EPYC).", "r²SCAN relaxation, 2 runs (16 atoms, 72 k-points, spin-polarised): 11 min (3 steps) and 25 min (6 steps) on 16 vCPUs (AMD EPYC).", "r²SCAN relaxation (16 atoms, 200 k-points, spin-polarised, 3 steps): 12 min on 32 vCPUs (AMD EPYC).", "r²SCAN single point with band energies (8 atoms, 400 k-points, bands at 108 k-points, spin-polarised): 31 s on 16 vCPUs (AMD EPYC).", "Together these used 19 vCPU-hours."]}}